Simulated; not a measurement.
{"series": "Ions by the loss of CO from Rh(SiH3)(CO)ₙ, in the gas", "what_changes": "the number of CO ligands, n", "about": "These values are gathered from the members' own records, and the series may have further members that aren't given here. A pair of members is compared in the methods that have both. The methods disagree on it if two put it in opposite orders, each by more than any stated margin, and it's otherwise too close to tell if one is within that margin. Signs are counted likewise. A percentage is null where the mean size is within the margin. Agreement between methods doesn't show that they're right.", "quantities": [{"quantity": "the threshold at 0 K of dissociative ionisation, in eV", "methods_and_checks": ["A threshold is the least energy that an electron has to bring for the parts at rest, with no barrier or resonance calculated, and a negative one means that the step gives out energy. Single points in PySCF, in a triple-zeta basis with diffuse functions (quadruple zeta for CCSD(T)), on ωB97X-D3(BJ) structures, with a shared spin–orbit shift and, unless the value is vertical, zero-point energy. A member may never have been made. Each ion has the lowest form that any start reached. Other isomers weren't searched for, and may lie lower. The check that follows covers only the members that are marked as within it. On 16 measured thresholds of dissociative ionisation (of halomethanes, three hydrides and three carbonyls), ωB97M-V is off by a mean of 0.25 eV (2.1%), which passes the limit of 3% that was set beforehand, as do its trends."], "members": [{"member": "e⁻ + Rh(SiH3)(CO) → Rh(SiH3)⁺ (rearranged) + CO + 2 e⁻", "note": "Rh(SiH3)⁺ has 1 new Rh–H contact at a bonding distance (1.59 Å). So this value isn't comparable with an intact ion's. ωB97M-V is 0.39 eV from CCSD(T) for this value, so the main value is unsure.", "ωB97M-V": 9.12, "PBE0-D3(BJ)": 9.58, "r²SCAN-D4": 9.85, "B2GP-PLYP-D3(BJ)": 9.79, "CCSD(T)": 9.51}, {"member": "e⁻ + Rh(SiH3)(CO)2 → Rh(SiH3)(CO)⁺ + CO + 2 e⁻", "ωB97M-V": 9.06, "PBE0-D3(BJ)": 9.41, "r²SCAN-D4": 9.63, "B2GP-PLYP-D3(BJ)": 9.61, "CCSD(T)": 9.4}, {"member": "e⁻ + Rh(SiH3)(CO)3 → Rh(SiH3)(CO)2⁺ + CO + 2 e⁻", "ωB97M-V": 8.98, "PBE0-D3(BJ)": 9.34, "r²SCAN-D4": 9.57, "B2GP-PLYP-D3(BJ)": 9.48, "CCSD(T)": 9.24}, {"member": "e⁻ + Rh(SiH3)(CO)4 → Rh(SiH3)(CO)3⁺ + CO + 2 e⁻", "note": "ωB97M-V lies 0.33 eV outside the other functionals' range for this value, so the main value is unsure. In smaller compounds of transition metals where it did so, CCSD(T) usually lay towards the others.", "ωB97M-V": 8.73, "PBE0-D3(BJ)": 9.07, "r²SCAN-D4": 9.3, "B2GP-PLYP-D3(BJ)": 9.34}], "agreement": {"margin": 0.05, "all methods": {"on_each_member's_sign": {"agree": 4, "disagree": 0}, "on_each_pair's_order": {"agree": 6, "disagree": 0}}, "PBE0-D3(BJ) against ωB97M-V": {"on_each_member's_sign": {"agree": 4, "disagree": 0}, "on_each_pair's_order": {"agree": 6, "disagree": 0}, "mean_difference": 0.377, "mean_absolute_difference_as_percent_of_the_mean_size": 4.2, "mean_absolute_difference_in_changes_between_members_as_percent_of_their_mean_size": 29.6}, "r²SCAN-D4 against ωB97M-V": {"on_each_member's_sign": {"agree": 4, "disagree": 0}, "on_each_pair's_order": {"agree": 6, "disagree": 0}, "mean_difference": 0.615, "mean_absolute_difference_as_percent_of_the_mean_size": 6.9, "mean_absolute_difference_in_changes_between_members_as_percent_of_their_mean_size": 40.0}, "B2GP-PLYP-D3(BJ) against ωB97M-V": {"on_each_member's_sign": {"agree": 4, "disagree": 0}, "on_each_pair's_order": {"agree": 6, "disagree": 0}, "mean_difference": 0.582, "mean_absolute_difference_as_percent_of_the_mean_size": 6.5, "mean_absolute_difference_in_changes_between_members_as_percent_of_their_mean_size": 45.6}, "CCSD(T) against ωB97M-V": {"on_each_member's_sign": {"agree": 3, "disagree": 0}, "on_each_pair's_order": {"agree": 3, "disagree": 0}, "mean_difference": 0.33, "mean_absolute_difference_as_percent_of_the_mean_size": 3.6, "mean_absolute_difference_in_changes_between_members_as_percent_of_their_mean_size": 92.9}}}, {"quantity": "the threshold at 0 K of dissociative attachment, with the electron on what remains, in eV", "methods_and_checks": ["A threshold is the least energy that an electron has to bring for the parts at rest, with no barrier or resonance calculated, and a negative one means that the step gives out energy. Single points in PySCF, in a triple-zeta basis with diffuse functions (quadruple zeta for CCSD(T)), on ωB97X-D3(BJ) structures, with a shared spin–orbit shift and, unless the value is vertical, zero-point energy. A member may never have been made. Each ion has the lowest form that any start reached. Other isomers weren't searched for, and may lie lower. Thresholds of attachment aren't checked against measurements."], "members": [{"member": "e⁻ + Rh(SiH3)(CO) → Rh(SiH3)⁻ + CO", "note": "In the reference determinant of B2GP-PLYP-D3(BJ), Rh(SiH3)⁻ is a mixture of spins (⟨S²⟩ is 1.18, against 0.75 for a pure doublet), which makes B2GP-PLYP-D3(BJ) less sure.", "ωB97M-V": 0.53, "PBE0-D3(BJ)": 0.86, "r²SCAN-D4": 1.07, "B2GP-PLYP-D3(BJ)": 1.26, "CCSD(T)": 0.69}, {"member": "e⁻ + Rh(SiH3)(CO)2 → Rh(SiH3)(CO)⁻ + CO", "ωB97M-V": -0.01, "PBE0-D3(BJ)": 0.26, "r²SCAN-D4": 0.44, "B2GP-PLYP-D3(BJ)": 0.32, "CCSD(T)": 0.12}, {"member": "e⁻ + Rh(SiH3)(CO)3 → Rh(SiH3)(CO)2⁻ + CO", "ωB97M-V": -0.24, "PBE0-D3(BJ)": -0.22, "r²SCAN-D4": -0.28, "B2GP-PLYP-D3(BJ)": -0.23, "CCSD(T)": -0.29}, {"member": "e⁻ + Rh(SiH3)(CO)4 → Rh(SiH3)(CO)3⁻ + CO", "ωB97M-V": -0.81, "PBE0-D3(BJ)": -0.82, "r²SCAN-D4": -0.92, "B2GP-PLYP-D3(BJ)": -0.81}], "agreement": {"margin": 0.05, "all methods": {"on_each_member's_sign": {"agree": 3, "disagree": 0, "too_close_to_tell": 1}, "on_each_pair's_order": {"agree": 6, "disagree": 0}}, "PBE0-D3(BJ) against ωB97M-V": {"on_each_member's_sign": {"agree": 3, "disagree": 0, "too_close_to_tell": 1}, "on_each_pair's_order": {"agree": 6, "disagree": 0}, "mean_difference": 0.153, "mean_absolute_difference_as_percent_of_the_mean_size": 39.6, "mean_absolute_difference_in_changes_between_members_as_percent_of_their_mean_size": 29.9}, "r²SCAN-D4 against ωB97M-V": {"on_each_member's_sign": {"agree": 3, "disagree": 0, "too_close_to_tell": 1}, "on_each_pair's_order": {"agree": 6, "disagree": 0}, "mean_difference": 0.21, "mean_absolute_difference_as_percent_of_the_mean_size": 71.7, "mean_absolute_difference_in_changes_between_members_as_percent_of_their_mean_size": 57.4}, "B2GP-PLYP-D3(BJ) against ωB97M-V": {"on_each_member's_sign": {"agree": 3, "disagree": 0, "too_close_to_tell": 1}, "on_each_pair's_order": {"agree": 6, "disagree": 0}, "mean_difference": 0.268, "mean_absolute_difference_as_percent_of_the_mean_size": 67.3, "mean_absolute_difference_in_changes_between_members_as_percent_of_their_mean_size": 59.1}, "CCSD(T) against ωB97M-V": {"on_each_member's_sign": {"agree": 2, "disagree": 0, "too_close_to_tell": 1}, "on_each_pair's_order": {"agree": 3, "disagree": 0}, "mean_difference": 0.08, "mean_absolute_difference_as_percent_of_the_mean_size": 43.6, "mean_absolute_difference_in_changes_between_members_as_percent_of_their_mean_size": 27.3}}}]}